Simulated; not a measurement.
{"formula": "Y2Rh4Pt2B", "space_group": "I4/mmm", "property": "plasma frequency and Fermi velocity", "method": {"name": "r²SCAN", "program": "The DFT code and BoltzTraP2 26.3.1", "known_error": "In our tests on 28 metals, its plasma frequencies missed the measured ones by 13% in the median and were mostly too high, most of all in the magnets Fe and FeSn, at 1.7 and 2.6 times the measured."}, "notes": ["BoltzTraP2 interpolated the bands from 349 irreducible k-points. The sums over the Fermi surface are at 300 K, without spin–orbit coupling. The plasma frequency is Drude's, unscreened. All electrons are taken to have one mean free path λ, which isn't calculated. Correlations that make electrons heavier are left out."], "structure": {"cell": {"a": 5.847, "c": 8.137}, "sites": [["Y", "4d", 0, 0.5, 0.25], ["Rh", "8h", 0.2553, 0.2553, 0], ["Pt", "4e", 0, 0, 0.2603], ["B", "2a", 0, 0, 0]], "relaxed_in": "r²SCAN", "starting_structure": "a calculated one from the Alexandria database"}, "values": {"plasma_frequency_eV": 4.63, "rms_fermi_velocity_1e5_m_per_s": 3.86, "resistivity_times_mean_free_path_1e-16_ohm_m2": 9.61, "lowest_plasma_frequency_eV": 4.52, "highest_plasma_frequency_eV": 4.68, "resistivity_times_mean_free_path_along_best_axis_1e-16_ohm_m2": 9.34, "resistivity_times_mean_free_path_along_worst_axis_1e-16_ohm_m2": 10.2}, "ground_state": {"method": "r²SCAN", "program": "dft", "energy_above_hull_meV_per_atom": 0, "magnetic_order": "none"}, "notes_on_the_results": {"notes": ["The plasma frequency is 4.68 eV in the ab plane and 4.52 along c, with a root mean square of 4.63. On their own k-mesh, these sums have 0.85 states per eV and atom at the Fermi level.", "The resistivity times λ is 9.34 × 10⁻¹⁶ Ω m² in the ab plane and 10.2 along c, with a harmonic mean of 9.61."]}, "run_times": {"this_property": ["r²SCAN single point with band energies (9 atoms, 7×7×7 k-mesh, bands at 59 k-points): 15 s on 4 vCPUs (AMD EPYC).", "r²SCAN single point with band energies, 4 runs (9 atoms, 7×7×7 k-mesh): from 8 s (bands at 150 k-points) to 16 s (bands at 320 k-points) on 16 vCPUs (AMD EPYC), summing to 48 s.", "BoltzTraP2, band interpolation and Boltzmann transport, 3 runs (9 atoms, 9 bands): from 4 s (59 irreducible k-points) to 8 s (349 irreducible k-points) on 4 vCPUs (AMD EPYC), summing to 18 s.", "Together these used 15 vCPU-minutes."]}}